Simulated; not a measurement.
{"formula": "PtS2", "space_group": "P-3m1", "property": "self-trapping of a carrier as a small polaron", "of": {"carrier": "electron"}, "method": {"name": "r²SCAN+rVV10 supercell at one k-point, searched from several distortions in PBEsol, with the carrier's self-interaction avoided by taking its energy from an orbital of the distorted, neutral cell and its forces from a run with a twentieth of it", "program": "VASP 6.6.1, with our DFT code for the permittivities", "known_error": "In 34 cases in oxides and halides, of which only three were free holes, it agreed with measurement on whether a carrier traps itself."}, "notes": ["A starting distortion around a single atom was calculated for Pt, and for no other element.", "The values leave out spin–orbit coupling."], "caution": "The crystal's structure or ground state is in some doubt; see the notes after the results.", "values": {"trapping_energy_eV": 0.0}, "structure": {"cell": {"a": 3.552, "c": 5.127}, "sites": [["Pt", "1a", 0, 0, 0], ["S", "2d", "1/3", "2/3", 0.2391]], "relaxed_in": "r²SCAN+rVV10", "starting_structure": "a measured one from the Crystallography Open Database"}, "ground_state": {"method": "r²SCAN+rVV10", "program": "our DFT code", "energy_above_hull_meV_per_atom": 0, "magnetic_order": "none"}, "notes_on_the_results": {"notes": ["The supercell has 54 atoms, and its images lie 10.7 Å apart. In that cell, at one mean-value k-point, away from Γ, VASP relaxed two starting distortions with PBEsol, in which none bound the electron, and then the likeliest of them with r²SCAN+rVV10. In r²SCAN+rVV10, at that k-point, the undistorted cell's lowest empty orbital is 60% on Pt and 40% on S, counting only what lies within spheres about the atoms, which would miss much of it if it is s-like.", "No self-trapped electron was found. From the likeliest starting structure it spread too far to count as localised in both functionals, even when the forces that it exerts on the atoms were artificially increased. So the trapping energy is given as 0. A large polaron, wider than the cell, isn't ruled out.", "The remaining notes are on the crystal's structure and ground state.", "At its size, the gap in r²SCAN+rVV10 is typically 20 to 40% too narrow, by our tests, and can be under half the real one."]}, "run_times": {"this_property": ["Our DFT code, r²SCAN single point, 2 runs (3 atoms): 2 s (240 k-points) and 7 s (864 k-points) on 4 vCPUs (Intel Xeon).", "Our DFT code, r²SCAN single point with band energies, 3 runs (3 atoms, 450 k-points): from 4 s (bands at 47 k-points) to 11 s (bands at 232 k-points) on 4 vCPUs (Intel Xeon), summing to 21 s.", "Our DFT code, r²SCAN DFPT Γ-point phonons, permittivity and Born charges with their ground state (3 atoms, 450 k-points, 576-point k-mesh for the field's response in a reduced basis): 79 s on 4 vCPUs (AMD EPYC)."]}}